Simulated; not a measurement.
{"formula": "Li2CrSnF6", "space_group": "P1", "property": "relaxed structure and formation energy", "method": {"name": "r²SCAN+U (U = 1 eV on Cr)", "program": "dft", "known_error": "On oxides and halides with a U in our tests, it missed measured formation enthalpies by 0.03 eV per atom and volumes by 1% on average. Its competing phases and elements may have used any of our builds. Put on one zero, their energies agreed within 0.13 meV per atom in nine of ten, but about one magnetic run in fifty ended in another state."}, "notes": ["A learned potential took the relaxation's first steps, and DFT finished it. No distortion of lower symmetry was looked for, except any that an order of spins or orbitals brings, so the crystal may be unstable against one.", "The values with spin–orbit coupling rest on a further run, with no atom moved and the spins started along c. All the others leave it out.", "The hull is built from a list of measured and predicted phases of these elements, in the same method. Most of those were relaxed by a learned potential and then loosely by DFT, which in a few left the potential's cell as it was.", "The energies of the metals with a U, and of O₂, F₂ and Cl₂, each have a shift that is fitted to measured formation enthalpies.", "In our tests on fluorides of Cr and Co, the method favoured the metal's higher valence by about 0.2 eV per metal atom, which bears on the energy above the hull.", "A label such as Li1 counts that element's sites, in the structure's order.", "The formation energy is relative to bcc Li, Cr's fitted energy, grey Sn and F₂'s fitted energy.", "Our list of phases has no other structure of this formula, so none was compared.", "Its gap is called direct or indirect in the zone of the magnetic cell, which is twice as large as the crystal's primitive cell and folds its bands.", "In our tests on five chlorides and bromides, the gap in r²SCAN with a U was up to 1.5 eV too narrow. We have tested no fluoride, whose gap may be several eV too narrow.", "r²SCAN+U can choose the wrong magnetic order, or give one to a crystal that really has none."], "caution": "Some of these results are doubtful; see the notes after them.", "structure": {"cell": {"a": 5.295, "b": 5.508, "c": 5.358, "alpha": 113.29, "beta": 90.14, "gamma": 112.15}, "sites": [["Li", "1a", 0, 0, 0], ["Li", "1a", 0.5379, 0.0152, 0.5027], ["Cr", "1a", 0.8305, 0.5947, 0.3717], ["Sn", "1a", 0.2965, 0.5758, 0.8244], ["F", "1a", 0.0192, 0.3761, 0.1204], ["F", "1a", 0.2306, -0.1118, 0.6948], ["F", "1a", 0.2927, 0.9248, 0.1793], ["F", "1a", 0.702, 0.8449, 0.6695], ["F", "1a", 0.7326, 0.779, 0.1562], ["F", "1a", 0.819, 0.3851, 0.6032]], "relaxed_in": "r²SCAN+U (U = 1 eV on Cr)", "before_relaxation": {"source": "a calculated one from the Alexandria database", "space_group": "P1", "cell": {"a": 5.475, "b": 5.517, "c": 5.677, "alpha": 116.14, "beta": 90.31, "gamma": 116.56}, "sites": [["Li", "1a", 0, 0, 0], ["Li", "1a", 0.4795, 0.0304, 0.5113], ["Cr", "1a", 0.7867, 0.5878, 0.3555], ["Sn", "1a", 0.2608, 0.548, 0.8307], ["F", "1a", 0.0083, 0.3956, 0.1295], ["F", "1a", 0.1966, 0.0258, 0.7103], ["F", "1a", 0.3062, 0.9894, 0.1784], ["F", "1a", 0.6007, 0.8022, 0.6043], ["F", "1a", 0.7024, 0.7446, 0.1177], ["F", "1a", 0.8025, 0.421, 0.6076]]}}, "values": {"formation_energy_eV_per_atom": -2.753, "energy_above_hull_meV_per_atom": 119, "band_gap_eV": 2.83, "gap_is_direct": false, "least_direct_gap_eV": 2.84, "density_g_per_cm3": 3.79, "volume_Å3_per_atom": 13.08, "magnetic_order": "antiferromagnetic", "kind_of_order_is_decided_in_this_method": true, "net_moment_μB_per_formula_unit": 0.0, "formation_energy_with_spin_orbit_eV_per_atom": -2.75, "band_gap_with_spin_orbit_eV": 2.82, "dimensions_of_bonding": 3, "is_polar": true, "nearest_neighbours_Å": {"Li–F": 1.87, "Cr–F": 1.97, "Sn–F": 2.11}, "neighbours": {"Li1": "5 F at 1.87 to 2.08 Å [distorted LiF₅ square pyramid]", "Li2": "5 F (4 at 1.87 to 1.98 and 1 at 2.31 Å) [distorted LiF₅ square pyramid]", "Cr": "5 F (2 at 1.97, 2 at 1.99 and 1 at 2.30 Å)", "Sn": "6 F at 2.11 to 2.49 Å", "F1 and F6": "1 Li at 1.87 Å, 1 Cr at 1.97 to 1.99 Å and 1 Sn at 2.43 to 2.46 Å", "F2": "2 Li at 1.98 and 2.08 Å, 1 Sn at 2.23 Å and 1 Cr at 2.30 Å", "F3": "2 Li at 1.94 and 2.07 Å and 1 Sn at 2.11 Å", "F4": "2 Li at 1.93 and 2.03 Å, 1 Cr at 1.97 Å and 1 Sn at 2.47 Å", "F5": "2 Li at 1.92 and 2.31 Å, 1 Cr at 1.99 Å and 1 Sn at 2.49 Å"}, "shortest_distances_of_other_pairs_Å": {"Li–Cr": 3.11, "Li–Sn": 3.14, "Cr–Sn": 3.51, "Li–Li": 3.64}, "lowest_mixture_of_other_formulas": [{"formula": "Li3CrF6", "space_group": "C2/c", "share_of_atoms": 0.5, "formation_energy_eV_per_atom": -3.155, "structure_is_from": "the Materials Project"}, {"formula": "LiCrF4", "space_group": "P2_1/c", "share_of_atoms": 0.3, "formation_energy_eV_per_atom": -3.106, "structure_is_by_analogy": true}, {"formula": "SnF2", "space_group": "Pbcn", "share_of_atoms": 0.15, "formation_energy_eV_per_atom": -2.42, "structure_is_from": "our own calculations"}, {"formula": "Sn", "share_of_atoms": 0.05}], "energy_above_that_mixture_meV_per_atom": 119}, "notes_on_the_results": {"notes": ["The lowest orders that were compared lie within 1 meV per magnetic atom of each other, so in this method the crystal would order only below about 10 K, if at all, unless other pairs of spins couple more strongly.", "The crystal's relaxation moved far from the starting structure.", "Through its 5 F, each Li shares edges with 1 Cr and 2 Sn, and corners with 4 Li (Li–F–Li 119 to 150°), 2 Cr and 1 Sn. Through its 5 F, Cr shares edges with 2 Li and 1 Sn, and corners with 4 Li and 3 Sn. Through its 6 F, Sn shares edges with 4 Li and 1 Cr, and corners with 2 Li and 3 Cr.", "The SnF₂ in the mixture lies 4 meV per atom below a measured form, which is in space group C2/c (COD 1523455).", "Occupations of the d shells' natural orbitals, out of 1 for each spin, with U = 1 eV on Cr: Cr, majority 0.99 × 2, 0.98, 0.93, 0.18 and minority 0.14, 0.06, 0.05, 0.04 × 2.", "The electrons with a U may settle in several states, and this is the lowest that a search found in this cell."]}, "run_times": {"relaxation_and_ground_state": ["The learned potential PET-OMat, first guess at the structure, which DFT may not use (10 atoms): 13 s on 4 vCPUs (Intel Xeon).", "r²SCAN+U single point, 14 runs (spin-polarised): from 15 s (10 atoms, 48 k-points, light settings) to 29 s (20 atoms, 24 k-points, light settings) on 4 vCPUs (Intel Xeon), summing to 5.1 min.", "r²SCAN+U single point, 10 runs (spin-polarised): from 11 s (20 atoms, 32 k-points, light settings) to 40 s (10 atoms, 294 k-points) on 16 vCPUs (Intel Xeon), summing to 3.3 min.", "r²SCAN+U search for the lowest filling of the orbitals, 2 runs (spin-polarised, light settings): 17 s (20 atoms, 12 k-points) and 19 s (10 atoms, 3×3×3 k-mesh) on 4 vCPUs (Intel Xeon).", "r²SCAN+U relaxation, 2 runs (10 atoms, spin-polarised): 15 s (80 k-points, 10 steps) and 16 s (72 k-points, 2 steps) on 16 vCPUs.", "r²SCAN+U single point with band energies, 4 runs (20 atoms, spin-polarised): from 16 s (24 k-points, bands at 12 k-points) to 71 s (147 k-points, bands at 145 k-points) on 16 vCPUs (Intel Xeon), summing to 3.0 min.", "r²SCAN+U+SOC single point with band energies (20 atoms, 24 k-points, bands at 12 k-points): 21 s on 16 vCPUs (Intel Xeon).", "Together these used 2.3 vCPU-hours."]}}